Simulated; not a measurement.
{"formula": "YCu3S3", "space_group": "P-31m", "property": "Seebeck coefficient against doping and temperature", "of": {"carriers": "electrons"}, "method": {"name": "Boltzmann equation at a constant relaxation time, on HSE06's bands with spin–orbit coupling, as our own script fitted them to its levels and r²SCAN's", "program": "The DFT code and BoltzTraP2 26.3.1", "known_error": "In our only tests with gaps over 1 eV in r²SCAN, on three oxides and TiCoSb, whose gaps reach 2.2 eV, it fell short of all 14 measured coefficients, typically by a third."}, "notes": ["BoltzTraP2 interpolated the bands from 192 k-points that symmetry leaves distinct, and misses further points near the edges by about 3 meV.", "Each mass is that of one parabolic band with as many electrons and the same conductivity or Seebeck coefficient.", "The values without an axis are for grains of all orientations side by side.", "While one sign of carrier conducts, the coefficient depends on how the relaxation time changes with energy, and not on its length. The second set of values has scattering in proportion to the density of states, which in doped crystals missed measurements by more, nearly always falling short, and sometimes had the wrong sign.", "Doping only moves the Fermi level in the static crystal's bands, which is crude at 10²¹ per cm³. Phonon drag and polarons are left out, and whether the crystal can be so doped or so heated isn't calculated.", "The remaining notes are on the crystal's structure and ground state.", "r²SCAN puts Cu's and Ag's filled d levels too high, so such a compound's gap is typically 0.6 to 1.1 eV too narrow, and can close."], "caution": "Some of these results are doubtful; see the notes after them.", "values": {"net_doping_per_cm3": [1e+18, 1e+19, 1e+20, 1e+21], "seebeck_coefficient_microvolt_per_K": {"300 K": [-603, -406, -217, -78], "600 K": [-705, -507, -312, -140], "900 K": [-760, -562, -365, -179]}, "seebeck_coefficient_with_scattering_by_density_of_states_microvolt_per_K": {"300 K": [-537, -340, -157, -37], "600 K": [-637, -439, -246, -89], "900 K": [-698, -500, -304, -129]}, "seebeck_coefficient_by_axis_microvolt_per_K": {"a": {"300 K": [-607, -410, -221, -82], "600 K": [-710, -512, -317, -144], "900 K": [-764, -566, -369, -181]}, "c": {"300 K": [-589, -391, -202, -59], "600 K": [-682, -484, -288, -118], "900 K": [-742, -543, -347, -168]}}, "conductivity_over_relaxation_time_1e18_per_ohm_m_s": {"300 K": [0.03, 0.3, 3.0, 24], "600 K": [0.026, 0.26, 2.6, 23], "900 K": [0.023, 0.23, 2.3, 21]}, "conductivity_over_relaxation_time_by_axis_1e18_per_ohm_m_s": {"a": {"300 K": [0.036, 0.36, 3.5, 30], "600 K": [0.032, 0.32, 3.1, 29], "900 K": [0.029, 0.29, 2.9, 27]}, "c": {"300 K": [0.02, 0.2, 1.9, 12], "600 K": [0.015, 0.14, 1.4, 11], "900 K": [0.012, 0.12, 1.1, 9.7]}}, "fermi_level_above_the_conduction_band_bottom_eV": {"300 K": [-0.12, -0.06, 0.01, 0.13], "600 K": [-0.29, -0.18, -0.05, 0.11], "900 K": [-0.5, -0.32, -0.14, 0.07]}, "conductivity_mass_in_electron_masses": {"300 K": [0.93, 0.93, 0.96, 1.2], "600 K": [1.1, 1.1, 1.1, 1.2], "900 K": [1.2, 1.2, 1.2, 1.3]}, "seebeck_mass_in_electron_masses": {"300 K": [2.3, 2.3, 2.4, 2.7], "600 K": [2.6, 2.6, 2.6, 2.8], "900 K": [2.6, 2.6, 2.6, 2.7]}, "highest_power_factor_over_relaxation_time_1e10_W_per_m_K2_s": {"300 K": 16, "600 K": 45, "900 K": 68}, "doping_at_that_power_factor_per_cm3": {"300 K": 3e+20, "600 K": 1e+21, "900 K": 1e+21}, "seebeck_coefficient_at_that_power_factor_microvolt_per_K": {"300 K": -134, "600 K": -140, "900 K": -179}, "gap_of_these_bands_eV": 2.24}, "structure": {"cell": {"a": 6.649, "c": 6.37}, "sites": [["Y", "2c", "1/3", "2/3", 0], ["Cu", "6k", 0.3399, 0, 0.3704], ["S", "6k", 0.3308, 0, 0.7475]], "relaxed_in": "r²SCAN", "starting_structure": "a guess, made by putting other elements into another crystal's structure, and relaxing or resizing it with learned potentials"}, "ground_state": {"method": "r²SCAN", "program": "dft", "energy_above_hull_meV_per_atom": 0, "magnetic_order": "none"}, "notes_on_the_results": {"notes": ["The bands are r²SCAN's, corrected by a fit to HSE06's own levels at 37 k-points. Near the edges the fit misses a point that is left out of it by about 5 meV, on average.", "The bands have a gap of 2.24 eV, against a gap of 1.53 eV in r²SCAN with spin–orbit coupling.", "Within 0.3 eV of their bottom, the conduction bands have minima at L (3 valleys), at a point near k = (0.33, 0.33, 0.33) (2 valleys, 0.13 eV higher) and at Γ (one valley, 0.26 eV higher). Here k is in the reciprocal axes of the conventional cell. Valleys with a barrier of under 15 meV between them count as one.", "The highest power factor is sought among the dopings of 10¹⁷ to 10²¹ per cm³ that give the coefficient the carriers' own sign, and leave the Fermi level within 0.5 eV of the gap. At 600 and 900 K it is still rising at one of those limits."]}, "run_times": {"this_property": ["r²SCAN+SOC single point with band energies, 6 runs (14 atoms, 4×4×4 k-mesh): from 18 s (bands at 7 k-points) to 47 s (bands at 75 k-points) on 16 vCPUs, summing to 2.5 min.", "Gaussian-process model of a hybrid's correction to the bands, 3 runs: 1 s each on 4 vCPUs (Intel Xeon), summing to 3 s.", "HSE06+SOC single point with band energies, 4 runs (14 atoms, 3×3×3 k-mesh, light settings): from 1.8 min (bands at 6 k-points) to 2.8 min (bands at 9 k-points) on 32 vCPUs (Intel Xeon), summing to 8.9 min.", "BoltzTraP2, band interpolation and Boltzmann transport (14 atoms, 11 bands, 192 irreducible k-points): 4 s on 4 vCPUs (Intel Xeon).", "BoltzTraP2, band interpolation and search for valleys (14 atoms, 11 bands, 192 irreducible k-points): 2 s on 4 vCPUs (Intel Xeon).", "Together these used 5.4 vCPU-hours."]}}